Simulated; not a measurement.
{"formula": "Ba3YPtRuO9", "space_group": "C2/m", "property": "electric field gradients and quadrupole couplings", "method": {"name": "r²SCAN", "program": "dft", "known_error": "In our tests on 74 crystals, none a known magnet or with a U, 83 quadrupole couplings lay typically 10% from the measured ones, but small ones can be far off, and in four salts with nearly degenerate d orbitals Fe's Mössbauer splittings were mostly 1.6 to 3 times too large."}, "notes": ["The gradients are for atoms at rest. Vzz is the tensor's principal value of largest size. A coupling is the size of eQVzz/h, for the isotope's tabulated quadrupole moment Q (Stone, IAEA, INDC(NDS)-0833, 2021). A site's number counts its element's sites in the structure's order.", "Spin–orbit coupling is left out, which can move the gradients at and beside Pt. In our tests it moved some heavy elements' by next to nothing, and Bi's in Bi₂Se₃ by over half.", "The gradients are those of the magnetic state, whose order, uneven filling of the orbitals or slight distortion can give a site a gradient or an asymmetry that the structure's symmetry forbids. Where it makes a site's atoms differ, the largest is given. An NQR line leaves out the hyperfine field of that order, which would split it.", "The remaining notes are on the crystal's structure and ground state.", "With spin–orbit coupling a gap in r²SCAN is usually too narrow, so it needn't be nearer the real one than the gap without.", "The magnetic orders were compared without spin–orbit coupling, which is strong on Ru, and can change which is lowest.", "r²SCAN can choose the wrong magnetic order, or give one to a crystal that really has none."], "caution": "The crystal's structure or ground state is in some doubt; see the notes after the results.", "structure": {"cell": {"a": 10.204, "b": 5.895, "c": 14.769, "beta": 91.3}, "sites": [["Ba", "4i", 0.0027, 0, 0.242], ["Ba", "4i", 0.3303, 0, 0.3988], ["Ba", "4i", 0.3365, 0, 0.0847], ["Y", "2a", 0, 0, 0], ["Y", "2c", 0, 0, 0.5], ["Pt", "4i", 0.3282, 0, 0.8365], ["Ru", "4i", 0.3394, 0, 0.656], ["O", "4i", 0.1658, 0, 0.9079], ["O", "4i", 0.1904, 0, 0.5752], ["O", "4i", 0.4841, 0, 0.7517], ["O", "8j", 0.075, 0.2634, 0.4088], ["O", "8j", 0.096, 0.2622, 0.0834], ["O", "8j", 0.2424, 0.2746, 0.2592]], "relaxed_in": "r²SCAN", "starting_structure": "a calculated one from the Materials Project"}, "values": {"sites": {"Ba1": {"Vzz_1e21_V_per_m2": 5.16, "asymmetry": 0.45, "isotope": "137Ba", "quadrupole_coupling_size_MHz": 29.4, "highest_NQR_line_MHz": 15.2}, "Ba2": {"Vzz_1e21_V_per_m2": 1.71, "asymmetry": 0.33, "isotope": "137Ba", "quadrupole_coupling_size_MHz": 9.73, "highest_NQR_line_MHz": 4.95}, "Ba3": {"Vzz_1e21_V_per_m2": 5.56, "asymmetry": 0.03, "isotope": "137Ba", "quadrupole_coupling_size_MHz": 31.7, "highest_NQR_line_MHz": 15.9}, "Y1": {"Vzz_1e21_V_per_m2": 0.33, "asymmetry": 0.56}, "Y2": {"Vzz_1e21_V_per_m2": 0.9, "asymmetry": 0.07}, "Pt": {"Vzz_1e21_V_per_m2": null}, "Ru": {"Vzz_1e21_V_per_m2": -0.56, "asymmetry": 0.48, "isotope": "101Ru", "quadrupole_coupling_size_MHz": 6.2, "highest_NQR_line_MHz": 1.79}, "O1": {"Vzz_1e21_V_per_m2": 11.7, "asymmetry": 0.01, "Vzz_axis": "along its bonds to Pt and Y", "isotope": "17O", "quadrupole_coupling_size_MHz": 7.23, "highest_NQR_line_MHz": 2.17}, "O2": {"Vzz_1e21_V_per_m2": 4.88, "asymmetry": 0.23, "Vzz_axis": "towards a neighbouring Ru", "isotope": "17O", "quadrupole_coupling_size_MHz": 3.02, "highest_NQR_line_MHz": 0.897}, "O3": {"Vzz_1e21_V_per_m2": -8.59, "asymmetry": 0.65, "Vzz_axis": "along b", "isotope": "17O", "quadrupole_coupling_size_MHz": 5.32, "highest_NQR_line_MHz": 1.49}, "O4": {"Vzz_1e21_V_per_m2": 5.12, "asymmetry": 0.24, "Vzz_axis": "towards a neighbouring Ru", "isotope": "17O", "quadrupole_coupling_size_MHz": 3.17, "highest_NQR_line_MHz": 0.94}, "O5": {"Vzz_1e21_V_per_m2": 11.9, "asymmetry": 0.03, "Vzz_axis": "along its bonds to Pt and Y", "isotope": "17O", "quadrupole_coupling_size_MHz": 7.39, "highest_NQR_line_MHz": 2.22}, "O6": {"Vzz_1e21_V_per_m2": -8.24, "asymmetry": 0.63, "Vzz_axis": "at 90° to its shortest bond (to Ru)", "isotope": "17O", "quadrupole_coupling_size_MHz": 5.1, "highest_NQR_line_MHz": 1.43}}}, "ground_state": {"method": "r²SCAN", "program": "dft", "energy_above_hull_meV_per_atom": 8, "magnetic_order": "antiferromagnetic"}, "notes_on_the_results": {"notes": ["In 10²¹ V/m², Vzz comes out as −1.22 (asymmetry 0.51) at Pt. That isn't given as a value, since it's what is left of large parts that cancel, on which our codes have disagreed.", "By Löwdin's projections, O1's p orbital along the axis of Vzz holds 1.46 electrons, and the two across it 1.75 each on average; O3's p orbital along the axis of Vzz holds 1.77 electrons, and the two across it 1.57 each on average; O5's p orbital along the axis of Vzz holds 1.46 electrons, and the two across it 1.75 each on average. These counts move charge from anions to cations, so they compare only between sites with like neighbours, and to about 0.03 electron. In our tests such counts followed large changes of a gradient, but not always those of about 10%.", "The remaining notes are on the crystal's structure and ground state.", "The crystal's relaxation began in space group P-3m1 with 30 atoms in the primitive cell, and didn't keep that symmetry.", "The ground state's band edges weren't searched for again with spin–orbit coupling, so its gap with that may be too wide.", "Without a U, the gap in r²SCAN of a compound with moments on an open d shell can be several times too narrow."]}, "run_times": {"this_property": ["r²SCAN single point with electric field gradients (60 atoms, 48 k-points, spin-polarised): 2.4 min on 16 vCPUs (AMD EPYC).", "r²SCAN single point (60 atoms, 48 k-points, spin-polarised): 3.8 min on 16 vCPUs (AMD EPYC).", "Together these used 98 vCPU-minutes."]}}